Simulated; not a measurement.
{"formula": "CaNiIrGe2", "space_group": "I-4m2", "property": "optical response and colour of a metal", "method": {"name": "r²SCAN", "program": "dft", "known_error": "In our tests on 21 metals, its reflectance near 633 nm missed the measured one by 4 percentage points in the median, but by 19 to 28 in copper, TiN and AuAl₂, and in an earlier test by 38 in VN."}, "notes": ["The spectrum is that of independent particles, without local fields or spin–orbit coupling. The free electrons' damping isn't calculated, but taken as 0.1 eV. The transitions between bands are smeared by 0.1 eV, and their lifetimes, which would smooth peaks and dips, are left out.", "A reflectance is a flat surface's at normal incidence, and the colour is that of its mirror reflection in daylight. They and ε are means over polarisations. The film is free-standing and has that mean ε, and the sunlight is AM1.5G. The sphere is far smaller than the wavelength, and a value for a range is a mean over photon energy. The dip is the lowest clear local minimum from 390 to 750 nm, and its place is only rough.", "These are the figures of the magnetic order that is given, and can change much with that order. The plasma energy and colour can be far off if the moments are false.", "The lowest plasmon is taken as the first energy at which ε₁ rises through zero with an ε₂ under 2, or under 5 if that zero is sharp. The strongest peak of energy loss can lie far higher. Over 8 eV ε₁ often grazes zero, so the plasmon can be many eV wide, and another zero could have counted. Its energy hasn't been tested against measurement."], "caution": "The crystal's structure or ground state is in some doubt; see the notes after the results.", "values": {"unscreened_plasma_energy_of_free_electrons_eV": 4.46, "least_unscreened_plasma_energy_over_polarisations_eV": 4.32, "polarisation_of_plasmon_and_onset": "none, as they are those of the mean ε", "lowest_plasmon_eV": 16.45, "interband_onset_eV": null, "reflectance_percent": {"450 nm": 39, "550 nm": 40, "633 nm": 51, "650 nm": 52}, "permittivity_at_633_nm": {"ε1": -2.6, "ε2": 12}, "dip_in_reflectance": {"wavelength_nm": 490, "reflectance_percent": 35}, "interband_ε2": {"0.5 eV": 48, "0.75 eV": 33, "1 eV": 26, "1.25 eV": 20, "1.5 eV": 16, "2 eV": 11, "3 eV": 12, "5 eV": 5.9}, "plasmonic_quality_−ε1/ε2_at_633_nm": 0.22, "colour_CIELAB": {"L*": 71, "a*": 8, "b*": 3, "C*": 9}, "sunlight_absorbed_by_an_opaque_piece_percent": 45, "daylight_through_a_10_nm_film_percent": 40, "width_of_hyperbolic_range_eV": 0.0, "absorption_of_a_small_sphere_in_water_um2_per_um3": {"400 to 700 nm": 19, "700 to 1350 nm": 6.9}, "mean_interband_ε2_from_800_to_2500_nm": 28}, "structure": {"cell": {"a": 4.061, "c": 10.439}, "sites": [["Ca", "2a", 0, 0, 0], ["Ni", "2c", 0, 0.5, 0.25], ["Ir", "2d", 0, 0.5, 0.75], ["Ge", "4e", 0, 0, 0.3752]], "relaxed_in": "r²SCAN", "starting_structure": "a calculated one from the Open Quantum Materials Database"}, "ground_state": {"method": "r²SCAN", "program": "dft", "energy_above_hull_meV_per_atom": 28, "magnetic_order": "ferromagnetic"}, "notes_on_the_results": {"notes": ["The free electrons' plasma energy is 4.46 eV (4.3 across c and 4.7 along c). The mean ε₁ first rises through zero at 2.16 eV, but with an ε₂ of 10 that is too damped to count as a plasmon. The lowest zero that is sharp, or has little loss, is the plasmon at 16.45 eV.", "Up to 8 eV, the mean ε₂ of the transitions between bands has local peaks of 48 at 0.5 eV and 12 at 3.2 eV. It is already over 1 at 0.3 eV, the lowest energy that is looked at, so no onset is given. A clear window, in which it stays under 1 just above the plasmon, is looked for only where the plasmon lies under 5 eV.", "Between 0.5 and 5 eV, a small sphere of it in water absorbs with its most prominent peak at 2.12 eV, where its cross-section for each volume is 23 μm² per μm³ and ε is −1.7 + 6.0i for the polarisation that absorbs most. By 5 eV that cross-section has risen further, to 59. The sphere's plasmon needs ε₁ near −3.5 and a small ε₂.", "From 5.89 eV to 7.70 eV, ε₁ is negative for one polarisation and positive for another, and that is the widest of several such stretches. But to count as hyperbolic it has to be larger in size than ε₂ in both, and no such range is 0.05 eV wide. Within that stretch it comes nearest at 6.24 eV, where ε is 1.2 + 6.0i across c and −0.84 + 7.0i along c.", "The remaining notes are on the crystal's structure and ground state.", "DFT often gives a metal weak moments that the real one lacks, so this one's may not be real."]}, "run_times": {"this_property": ["r²SCAN single point with independent-particle optics (5 atoms, 1,152 k-points, 288-point k-mesh for the optics, 80 bands, k·p interpolation between the k-points, spin-polarised): 86 s on 4 vCPUs (AMD EPYC)."]}}